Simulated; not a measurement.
{"formula": "NbW3(PO4)6", "space_group": "P1", "property": "Bader charges", "method": {"name": "r²SCAN+U (U = 3 eV on W), with Bader's analysis of the density", "program": "our DFT code", "known_error": "In our tests on over 100 crystals, our DFT code's and VASP's mean charges of an element differed by 0.01 e in the median, and by about 0.3 e at most, in perchlorates, where our DFT code's match a calculation with all the electrons."}, "notes": ["Sites are numbered by element in the order of the structure's list, and are given only where an element's atoms differ by 0.05 e or more.", "A Bader charge is not an oxidation state: in a salt it's usually smaller, and in an alloy it also counts how the atoms share the space.", "Our own script averages the atoms' charges, and gives any maximum of the density on a bond between two like atoms of a non-metal or metalloid to those atoms.", "The values leave out spin–orbit coupling.", "The remaining notes are on the crystal's structure and ground state.", "The gap in r²SCAN+U may be too narrow, but a U on Mo or W can also open a gap in a crystal that is really a metal.", "The magnetic orders were compared without spin–orbit coupling, which is strong on W, and can change which is lowest.", "r²SCAN+U can choose the wrong magnetic order, or give one to a crystal that really has none.", "With a U, an order of the d orbitals can distort a crystal far more than it really does."], "caution": "The crystal's structure or ground state is in some doubt; see the notes after the results.", "structure": {"cell": {"a": 8.638, "b": 8.665, "c": 8.871, "alpha": 61.23, "beta": 61.58, "gamma": 60.24}, "sites": [["Nb", "1a", 0, 0, 0], ["W", "1a", 0.217, 0.2113, 0.3554], ["W", "1a", 0.4962, 0.5032, 0.5039], ["W", "1a", 0.7149, 0.7174, 0.8554], ["P", "1a", 0.1135, 0.8222, 0.6744], ["P", "1a", 0.3267, 0.6042, 0.1749], ["P", "1a", 0.3858, 0.1153, 0.6804], ["P", "1a", 0.6035, 0.8959, 0.1774], ["P", "1a", 0.8252, 0.3881, 0.6757], ["P", "1a", 0.889, 0.3273, 0.1797], ["O", "1a", 0.0755, 0.2609, 0.2162], ["O", "1a", 0.1034, 0.8549, 0.8363], ["O", "1a", 0.1636, 0.7939, 0.1456], ["O", "1a", 0.1813, 0.969, 0.4976], ["O", "1a", 0.2053, 0.1039, 0.8413], ["O", "1a", 0.2616, 0.4527, 0.2098], ["O", "1a", 0.2676, 0.6299, 0.6666], ["O", "1a", 0.3408, 0.1718, 0.5068], ["O", "1a", 0.3597, 0.5692, 0.3492], ["O", "1a", 0.4236, 0.2792, 0.6612], ["O", "1a", 0.4575, 0.0854, 0.2048], ["O", "1a", 0.5024, 0.6018, 0.0176], ["O", "1a", 0.5463, 0.9342, 0.694], ["O", "1a", 0.5679, 0.7326, 0.3509], ["O", "1a", 0.5964, 0.8851, 0.0176], ["O", "1a", 0.6373, 0.4357, 0.6504], ["O", "1a", 0.7262, 0.3501, 0.3527], ["O", "1a", 0.7955, 0.9, 0.1439], ["O", "1a", 0.8257, 0.5498, 0.694], ["O", "1a", 0.8459, 0.2092, 0.8409], ["O", "1a", 0.8813, 0.5017, 0.0197], ["O", "1a", 0.9024, 0.1618, 0.1447], ["O", "1a", 0.9288, 0.8327, 0.69], ["O", "1a", 0.9776, 0.3465, 0.5046]], "relaxed_in": "r²SCAN+U (U = 3 eV on W)", "starting_structure": "a calculated one from the Materials Project"}, "values": {"mean_charges_e": {"Nb": 3.02, "W": 2.8, "P": 3.92, "O": -1.45}, "charges_of_unlike_sites_e": {"W1": 3.07, "W2": 3.04, "W3": 2.28, "O1": -1.4, "O2": -1.44, "O3": -1.42, "O4": -1.45, "O5": -1.44, "O6": -1.46, "O7": -1.43, "O8": -1.42, "O9": -1.42, "O10": -1.44, "O11": -1.43, "O12": -1.51, "O13": -1.51, "O14": -1.47, "O15": -1.52, "O16": -1.38, "O17": -1.47, "O18": -1.41, "O19": -1.51, "O20": -1.45, "O21": -1.52, "O22": -1.42, "O23": -1.51, "O24": -1.47}, "mean_basin_volumes_Å3": {"Nb": 8.9, "W": 10.8, "P": 2.8, "O": 16.2}}, "ground_state": {"method": "r²SCAN+U", "program": "our DFT code", "energy_above_hull_meV_per_atom": 15, "magnetic_order": "ferromagnetic"}, "notes_on_the_results": {"notes": ["The basins leave out 7% of the cell, where the density is under 0.001 electrons per bohr³.", "The remaining notes are on the crystal's structure and ground state.", "The crystal's relaxation began in space group R3 with 34 atoms in the primitive cell, and didn't keep that symmetry.", "Started from a learned potential's guess instead, DFT relaxes the crystal into another form, with space group P1 and 14.17 Å³ per atom, which is 15 meV per atom lower.", "The crystal lies 15 meV per atom above another structure of this formula, one from the Materials Project in space group P1 too but with its atoms arranged differently."]}, "run_times": {"this_property": ["Our DFT code, r²SCAN+U single point with Bader charges (68 atoms, 60 k-points, spin-polarised): 18 min on 16 vCPUs (AMD EPYC)."]}}